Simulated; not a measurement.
{"step": "AlH3* → AlH2* + H*", "face": "Al₃Ti(110)", "about": "Part of a network of reactions for the thermal atomic layer deposition of Al3Ti on itself. The slab was cut from the crystal at rev-vdW-DF2's lattice (a = 3.833, c = 8.610 Å), and is 8.1 Å thick, with its lowest 57% of atoms held and Al outermost. In rev-vdW-DF2 it had the lowest surface energy of 23 endings of 9 low-index faces that aren't polar, each in its smallest cell, at chemical potentials midway between those of the film's equilibria with its two neighbouring solids. In rev-vdW-DF2's tests of this slab with Cl, CO and an adatom, a finer k-mesh than the energies' moved an energy of adsorption by up to 0.03 eV (1.9%), a wider cell (where the site was the same) by 0.007 eV (0.5%), and more held layers by 0.07 eV (4.5%), where the percentages are of those energies' mean size.", "method": "Plane-wave PAW DFT in our DFT code. rev-vdW-DF2 made the structures and vibrations, from starts that learned potentials proposed, and r²SCAN+rVV10, optB88-vdW and RPBE are single points on those structures. optB88-vdW is close kin to rev-vdW-DF2, so their agreement shows little, and RPBE has no dispersion, so it binds large fragments too weakly. A star marks what is adsorbed. Each fragment is alone in its cell on a clean face, where a film that grows is crowded and rough. Energies are electronic, with no zero-point energy unless they say so. The slab is Al66Ti18, with its lowest 48 atoms held, in a cell of 1.40 nm² by 25 Å, with a dipole correction. Its k-mesh is 2×2 shifted for structures and 3×3 shifted for energies, which are extrapolated from a Gaussian smearing of 0.2 eV. Each energy had a search for lower electronic states. rev-vdW-DF2's also tested for a magnet, and the other methods have spin only where it found one. Wavenumbers are with the slab held still, so by the reduced mass the stretch of a bond to one of its atoms is too low, by up to about half where that atom is much the lighter. Reactants and products are each at their lowest found, and apart, from runs that aren't among those timed here. Free molecules and solids were relaxed in rev-vdW-DF2 too, in cells and meshes of their own, and each method has one cutoff for them and the slab. Atoms count as bonded within 1.22 times the sum of their covalent radii plus 0.1 Å, and hollows of different stacking aren't told apart.", "search": "The learned potential PET-MAD began 18 scans and 40 guesses with the bonds half made, and refined the lowest, which it also tried at 24 other places. Another learned potential climbed from 32 copies of the lowest tops. DFT tried 4 of the lowest paths, and a lower one may exist. Moves between sites and conformers are taken to be faster than the step. One calculator jumped between all these structures, which is the likely cause of any warning on its trajectory's energy.", "known_errors": ["Against 15 barriers of small molecules on Ru, Rh, Ir and NiAl, derived from measurements (three are those of functionals that match molecular beams, one of them RPBE), the mean absolute error was 0.41 eV (46% of the mean size) in rev-vdW-DF2, 0.50 (55%) in r²SCAN+rVV10, 0.35 (39%) in optB88-vdW and 0.16 (18%) in RPBE. On average rev-vdW-DF2 put the 7 from the gas 0.56 eV (77%) too low, the 5 splittings on the surface 0.29 eV (31%) too low and the 3 recombinations 0.28 eV (22%) too high. In rev-vdW-DF2, 29 differences between them of over 0.2 eV (0.87 on average) were 58% off, and 86% had the right sign. So rev-vdW-DF2 missed our pass mark (0.2 eV and 25%, with differences under 50% off and 85% right in sign). RPBE met it. Trends between faces are barely tested. No measured case had a halogen, a precursor or a large ligand, or was on Mo or a silicide.", "In all 26 whole reactions that were checked against tabulated enthalpies (of metal halides, carbonyls and RuO₄), all four methods put the way from the gaseous precursor to the film too far uphill, by a mean 1.6 to 1.9 eV a molecule (47% to 57% of the mean size). Their spread doesn't show this error, and how it's shared among the steps is unknown.", "A random 162 steps were searched again on PET-MAD alone, about three times as hard and from another seed. In rev-vdW-DF2 its top was over 0.1 eV lower (about 14% of a typical barrier) in 24, and that much higher in 11. Only 10 of the lower ones were converged saddles that lead to the products, and those were at most 0.5 eV lower.", "As a test of the program alone, VASP made r²SCAN+rVV10 single points on the same structures for 1099 steps of smaller fragments without spin. Its barriers differed from our DFT code's by a mean 0.004 eV (0.6% of their mean size), and by at most 0.03."], "outcome": "The top is a saddle that was converged on DFT's forces, with a negative curvature along its mode. DFT relaxations from its two sides gave the structures before and after it. Those could stop at 0.05 eV/Å, so either may be a shelf and no true minimum.", "top_above_the_reactants_eV": {"rev-vdW-DF2": 0.29, "r²SCAN+rVV10": 0.32, "optB88-vdW": 0.34, "RPBE": 0.37, "range": "0.08 eV, 24% of their mean size (0.05 eV without RPBE)"}, "top_above_the_free_molecule_eV": {"rev-vdW-DF2": -1.65, "r²SCAN+rVV10": -1.88, "optB88-vdW": -1.52, "RPBE": -1.2, "range": "0.68 eV, 44% of their mean size (0.36 eV without RPBE)", "signs": "agree"}, "reaction_energy_eV": {"rev-vdW-DF2": 0.05, "r²SCAN+rVV10": 0.07, "optB88-vdW": 0.1, "RPBE": 0.13, "range": "0.08 eV, of values near zero (0.05 eV without RPBE)", "signs": "agree"}, "rates": {"about": "By transition-state theory, at kT/h over the highest in free energy of the top and the two sides, with no tunnelling, diffusion or count of equivalent paths. Where two fragments meet, a constant is per site, and is to be multiplied by both coverages. The adsorbate's atoms vibrate harmonically on a rigid slab, with imaginary modes and those under 50 cm⁻¹ raised to that, which understates the entropy of what is loosely bound.", "°C": [200, 300, 400], "forward": {"rev-vdW-DF2_zero_point_change_to_the_top_eV": -0.06, "rev-vdW-DF2_prefactor_over_the_top_at_300_°C_per_s": "8.2e+12", "log10_rate_constant_per_s": {"rev-vdW-DF2": [10.4, 10.9, 11.2], "r²SCAN+rVV10": [10.0, 10.6, 11.0], "optB88-vdW": [9.8, 10.4, 10.8], "RPBE": [9.5, 10.2, 10.6], "range": [0.9, 0.7, 0.6], "range_without_RPBE": [0.6, 0.5, 0.4]}}, "backward": {"rev-vdW-DF2_zero_point_change_to_the_top_eV": -0.03, "rev-vdW-DF2_prefactor_over_the_top_at_300_°C_per_s": "6.2e+12", "log10_rate_constant_per_s": {"rev-vdW-DF2": [10.5, 11.0, 11.3], "r²SCAN+rVV10": [10.3, 10.8, 11.1], "optB88-vdW": [10.4, 10.9, 11.2], "RPBE": [10.5, 10.9, 11.2], "range": [0.2, 0.2, 0.2], "range_without_RPBE": [0.2, 0.2, 0.2]}}, "from_the_gas": {"about": "Of an ideal gas that is trapped at every collision, and then either leaves or takes this step, on 15 sites a nm².", "collisions_per_site_and_s_at_10_Pa": [15000.0, 13000.0, 12000.0], "log10_chance_per_collision": {"rev-vdW-DF2": [0.0, 0.0, 0.0], "r²SCAN+rVV10": [0.0, 0.0, 0.0], "optB88-vdW": [0.0, 0.0, 0.0], "RPBE": [0.0, 0.0, 0.0], "range": [0.0, 0.0, 0.0], "range_without_RPBE": [0.0, 0.0, 0.0]}}}, "in_rev-vdW-DF2": {"apart": {"AlH3*": "Al to 2 Al and 1 Ti; H to 1 Al (×2)", "AlH2*": "Al to 3 Al and 1 Ti; H to 1 Al", "H*": "H to 2 Al and 1 Ti"}, "along_the_path": {"before": {"eV_against_the_top_on_the_structures_mesh": -0.05, "parting_Al1–H2_Å": 1.8, "bonded": "Al to 3 Al and 1 Ti; H to 1 Ti; H to 1 Al"}, "top": {"eV_against_the_top_on_the_structures_mesh": 0.0, "parting_Al1–H2_Å": 1.85, "bonded": "Al to 3 Al and 1 Ti; H to 1 Ti; H to 1 Al"}, "after": {"eV_against_the_top_on_the_structures_mesh": -0.06, "parting_Al1–H2_Å": 2.25, "bonded": "Al to 3 Al and 1 Ti; H to 2 Al and 1 Ti; H to 1 Al"}}, "at_the_top": {"bonds_to_the_slab_Å": {"Al1–Al(s)": [2.62, 2.83, 3.13], "Al1–Ti(s)": [2.64], "H2–Ti(s)": [1.86], "H4–Al(s)": [1.74]}, "own_bonds_Å": {"Al1–H2": 1.85, "Al1–H3": 1.59, "Al1–H4": 1.8}, "bader_charge_e": -0.94, "bader_charges_e": {"Al1": 1.42, "H2": -0.79, "H3": -0.69, "H4": -0.88}, "work_function_eV": {"clean": 4.3, "with_it": 4.39}, "d_band_centre_of_the_bonded_atoms_when_clean_eV": 1.23, "largest_move_of_a_slab_atom_Å": 0.2, "wavenumbers_cm-1": "119i 166 222 260 337 472 498 803 1099 1279 1328 1842", "structure_Å": "Al1 0.00 0.00 1.33; H2 1.61 -0.30 0.48; H3 0.18 -0.56 2.81; H4 -0.68 1.61 1.73; Ti(s) 0.78 -0.12 -1.18; Al(s) -1.96 -0.06 -1.10; Al(s) -0.67 -2.40 -0.02; Al(s) -0.66 2.21 0.10"}}, "notes": ["No barrier was sought between the gas and its adsorbed state."], "run_times": ["a search for a fragment's poses with the learned potential PET-MAD (88 atoms): 220 s on 16 vCPUs (Intel Xeon).", "a search for a step's saddles with the learned potential PET-MAD (88 atoms): 778 s on 16 vCPUs (AMD EPYC).", "rev-vdW-DF2 search for a saddle and its ends in our DFT code, with the learned potential PET-MAD choosing the steps, 2 runs (88 atoms): 185 to 610 s each on 16 vCPUs (AMD EPYC, Intel Xeon).", "rev-vdW-DF2 relaxation of a slab in our DFT code (84 atoms): 22 s on 16 vCPUs (AMD EPYC).", "rev-vdW-DF2 single point on a slab in our DFT code, with a search for lower electronic states, 3 runs (84 to 88 atoms): 16 to 228 s each on 16 vCPUs (AMD EPYC).", "r²SCAN+rVV10 single point on a slab in our DFT code, with a search for lower electronic states, 2 runs (84 to 88 atoms): 87 to 243 s each on 16 vCPUs (AMD EPYC, Intel Xeon).", "optB88-vdW single point on a slab in our DFT code, with a search for lower electronic states, 2 runs (84 to 88 atoms): 23 to 35 s each on 16 vCPUs (AMD EPYC).", "RPBE single point on a slab in our DFT code, with a search for lower electronic states, 2 runs (84 to 88 atoms): 21 to 28 s each on 16 vCPUs (AMD EPYC).", "searches for saddles and their ends with a learned potential, and not DFT (88 atoms): 19 s on one shared H100.", "rev-vdW-DF2 force constants of an adsorbate by finite differences in our DFT code (88 atoms): 245 s on 16 vCPUs (AMD EPYC)."]}